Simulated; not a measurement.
{"formula": "(O2)AuF6", "space_group": "P-1", "property": "magnetic ordering temperature, exchange couplings and magnons", "method": {"name": "r²SCAN linear response, with a classical Monte Carlo", "program": "The DFT code and UppASD 6.0.2", "known_error": "Our tests had too few crystals with such spins to give its error."}, "notes": ["These values belong to the calculated collinear order, which may well not be the real one, and another order would have others.", "The spins are turned slightly, with all the electrons free to relax, and the energy is mapped on E = −Σ J e·e over pairs of unit vectors, so a positive J favours parallel spins.", "The response is on a k-mesh of 288 points, with 102 empty bands and a smearing of 0.05 eV.", "The Curie–Weiss temperature is much rougher than an ordering temperature, and can have the wrong sign where couplings compete.", "With the same couplings, quantum spins S would have mean-field and Curie–Weiss temperatures (S + 1)/S times as large as these classical ones.", "The values leave out spin–orbit coupling.", "The remaining notes are on the crystal's structure and ground state.", "r²SCAN+rVV10 can choose the wrong magnetic order, or give one to a crystal that really has none."], "caution": "Some of these results are doubtful; see the notes after them.", "structure": {"cell": {"a": 4.805, "b": 4.874, "c": 5.054, "alpha": 87.35, "beta": 79.67, "gamma": 76.44}, "sites": [["Au", "1a", 0, 0, 0], ["O", "2i", 0.3986, 0.491, 0.4614], ["F", "2i", 0.0601, 0.3057, 0.1867], ["F", "2i", 0.2128, 0.0976, 0.6669], ["F", "2i", 0.3528, 0.7671, 0.0817]], "relaxed_in": "r²SCAN+rVV10", "starting_structure": "a calculated one from the Materials Project"}, "values": {"curie_temperature_K": null}, "ground_state": {"method": "r²SCAN+rVV10", "program": "dft", "energy_above_hull_meV_per_atom": 5, "magnetic_order": "ferromagnetic", "kind_of_order_is_decided_in_this_method": false}, "notes_on_the_results": {"notes": ["None of the figures below is given as a value, since its spins lie on molecules or small clusters, whose atoms turn together, and the model takes each atom for a spin of its own.", "In this calculation it is an insulator, with a gap of 0.41 eV. That is judged on a k-mesh, between whose points so narrow a gap may close. Its spins are O 0.50 μB, with what they induce around them.", "The chief couplings in meV, each with the first atom's number of such neighbours: O–O +190.9 (1 at 1.14 Å), −0.03 (1 at 3.76 Å), +0.18 (1 at 5.71 Å), +0.17 (1 at 9.05 Å).", "All of one atom's couplings add up to: O +191 meV. The model fades them out between 7 and 14 Å, and each sum is of the faded ones, though the chief couplings are given whole.", "This order isn't quite stable in the model, but cooling it in UppASD finds nothing that is lower by a thousandth of its energy.", "In a classical Monte Carlo (UppASD) it is disordered even at a twenty-fifth of the 740 K of mean field, so no ordering temperature or magnons are given. Its couplings of over a twentieth of the strongest join the spins only into small groups. The Curie–Weiss temperature is +740 K for these classical spins.", "The remaining notes are on the crystal's structure and ground state.", "Started from a learned potential's guess instead, DFT relaxes the crystal into another form, with space group P-1 and 12.65 Å³ per atom, which is 5 meV per atom lower.", "The crystal lies 5 meV per atom above another structure of this formula, one from the Materials Project in space group P-1 too, with much the same sites.", "The magnetic order is undecided, since the lowest states are too close to rank with confidence.", "The gap depends on the order: in r²SCAN+rVV10 and on the same k-points, another state, with opposed spins and no net moment, has a gap that is 0.06 eV wider.", "In r²SCAN+rVV10, a gap as narrow as this crystal's is often half the real one, or less."]}, "run_times": {"this_property": ["r²SCAN single point (9 atoms, 144 k-points, spin-polarised, light settings): 11 s on 4 vCPUs (AMD EPYC).", "r²SCAN single point with exchange couplings (9 atoms, 288 k-points, spin-polarised): 5.8 min on 16 vCPUs (AMD EPYC).", "UppASD, classical Heisenberg Monte Carlo temperature scan with the model's ground state and spin waves (2 spins and 191 couplings per cell, supercells of some thousands of spins): 12 s on 16 vCPUs (AMD EPYC).", "Together these used 97 vCPU-minutes."]}}